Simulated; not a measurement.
{"formula": "NaMn2Mo2O10H3", "space_group": "C2/m", "property": "orbital make-up of the electronic states", "method": {"name": "r²SCAN+U (U = 1.7 eV on Mn and 2.7 eV on Mo), with Löwdin's projections of the states", "program": "our DFT code", "known_error": "In our tests on eleven compounds of Cr to Ni, VASP's U, which acts on other orbitals than our DFT code's, gave the d states 1 to 9 points more of the valence edge, in one made the lowest empty state another band's, and moved the d states' centre up by up to 0.4 eV and the anion's p down by up to 0.6 in the five where those were compared, while another choice of orbitals often changes a share by 10 to 60% of itself."}, "notes": ["Our DFT code projects the states on free atoms' orbitals, made orthogonal by Löwdin's method, and our own script averages over energy, so counts and shares are approximate.", "A shell's centre is the mean energy of the middle 80% of its filled states, over all its element's atoms, and its marks are the means around their 10% and 90% points. Its count includes its share of the bonds, so a formally empty shell has one too.", "What a shell has below the lowest energy that is counted, as in the 2s bands of N, O and F, is left out, so its count can be short.", "Energies are from the valence-band top, and states are counted down to −12 eV. A shell may have gaps between its marks, so its centre is a mean and needn't be a level. Weight in a distant band can pull a mark far out, and the centre too.", "The U lowers the filled states of the shell that it acts on and raises the empty ones, so these figures depend on its size.", "The shares of the highest filled and the lowest empty state are means over any states that are degenerate with them. Those within 0.3 eV can differ, since a flatter band nearby can outweigh that state.", "The rest of the states lies in shells that aren't named, such as most elements' outer s, or in no orbital, as between the atoms. Most metals' empty p shells aren't projected on, so their neighbours' counts and shares take in part of that weight.", "The remaining notes are on the crystal's structure and ground state.", "In our tests on oxides of divalent Mn or Ni, the gap in r²SCAN with a U was mostly too narrow, by up to 1.8 eV.", "r²SCAN+U can choose the wrong magnetic order, or give one to a crystal that really has none."], "structure": {"cell": {"a": 9.473, "b": 6.529, "c": 7.679, "beta": 115.97}, "sites": [["Na", "2a", 0, 0, 0], ["Mn", "4f", 0.25, 0.25, 0.5], ["Mo", "4i", 0.4149, 0, 0.2057], ["O", "4i", 0.142, 0, 0.5825], ["O", "4i", 0.2573, 0, 0.9774], ["O", "4i", 0.3306, 0, 0.3778], ["O", "8j", 0.0337, 0.2804, 0.2353], ["H", "2c", 0, 0, 0.5], ["H", "4i", 0.1737, 0, 0.7223]], "relaxed_in": "r²SCAN+U (U = 1.7 eV on Mn and 2.7 eV on Mo)", "starting_structure": "a calculated one from the Materials Project"}, "values": {"filled_shells": {"Mn 3d": {"electrons_per_atom": 5.1, "centre_eV": -2.43, "lower_mark_eV": -5.1, "upper_mark_eV": -0.4}, "Mo 4d": {"electrons_per_atom": 3.4, "centre_eV": -5.37, "lower_mark_eV": -6.2, "upper_mark_eV": -3.8}, "O 2p": {"electrons_per_atom": 4.9, "centre_eV": -3.96, "lower_mark_eV": -6.4, "upper_mark_eV": -2.2}, "H 1s": {"electrons_per_atom": 0.3, "centre_eV": -7.81, "lower_mark_eV": -8.5, "upper_mark_eV": -5.4}}, "shares_within_0.3_eV_of_the_valence_band_top_percent": {"Mn 3d": 52, "O 2p": 42, "Mo 4d": 3, "the rest": 3}, "shares_within_0.3_eV_of_the_conduction_band_bottom_percent": {"Mo 4d": 56, "O 2p": 33, "Mn 3d": 3, "the rest": 8}, "shares_of_the_highest_filled_state_percent": {"Mn 3d": 50, "O 2p": 45, "Mo 4d": 3, "the rest": 2}, "shares_of_the_lowest_empty_state_percent": {"Mo 4d": 53, "O 2p": 32, "Mn 3d": 5, "the rest": 10}}, "ground_state": {"method": "r²SCAN+U", "program": "our DFT code", "energy_above_hull_meV_per_atom": 0, "magnetic_order": "antiferromagnetic"}, "run_times": {"this_property": ["Our DFT code, r²SCAN+U single point with density of states (36 atoms, 48 k-points, 504-point k-mesh for the density of states, spin-polarised): 2.1 min on 16 vCPUs (Intel Xeon)."]}}